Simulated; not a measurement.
{"title": "F₂ breaking the last Si–Ge back bond of (*Ge)SiF₃, on Si₀.₅Ge₀.₅(100)-(2×1), with one F on each dimer atom (after 2 F₂), at site 4", "sort": "cleavage of the last back bond", "process": "chemical etching, by neutral molecules or atoms in a vacuum, with no ions, light or solvent", "equation": "(*Ge)SiF₃ + F₂(g) → *GeF + SiF₄(g)", "notation": "A star marks an atom that is bound to the rest of the solid, a dot a dangling bond, and (g) one molecule or atom in the gas.", "surface": "Si₀.₅Ge₀.₅(100)-(2×1), with one F on each dimer atom. It was made from the H-ended face, with F in place of each H. The surface had already been through (*Ge)₂(*GeF)SiF + F₂(g) → (*Ge)₂SiF₂ + *GeF₂. Then came (*Ge)₂SiF₂ + F₂(g) → (*Ge)SiF₃ + *GeF. Each earlier step gave the lowest such product that a search found, whatever its barrier.", "molecules": ["F₂, fluorine"], "series": [{"series": "A molecule breaks one of a surface atom's bonds (the proton's relay: none; the surface: Si₀.₅Ge₀.₅(100)-(2×1), with one F on each dimer atom; the site: 4; the bond: to *Ge (a back bond); the atom's end groups: F₃; the atom's bonds to the solid: 1; the earlier steps: 2 × F₂)", "what_changes": "the etchant", "here": "F₂"}, {"series": "A molecule breaks one of a surface atom's bonds (the etchant: F₂; the proton's relay: none; the atom's end groups: F₃; the atom's bonds to the solid: 1; the earlier steps: 2 × F₂; the kind of bond: one to the solid)", "what_changes": "the surface and its site", "here": "Si₀.₅Ge₀.₅(100)-(2×1), with one F on each dimer atom; site 4; (*Ge)SiF₃; bond to *Ge (a back bond)"}, {"series": "A molecule breaks one of a surface atom's bonds (the etchant: F₂; the proton's relay: none; the surface: Si₀.₅Ge₀.₅(100)-(2×1), with one F on each dimer atom; the site: 4; the atom's end groups at first: F; the kind of bond: one to the solid; the earlier steps' gas: F₂)", "what_changes": "the number of earlier steps on that atom, and where an atom has unlike bonds the one that breaks", "here": "2, (*Ge)SiF₃, bond to *Ge (a back bond)"}, {"series": "A molecule breaks one of a surface atom's bonds (the etchant: X₂; the proton's relay: none; the surface: Si₀.₅Ge₀.₅(100)-(2×1), with one X on each dimer atom; the site: atom 53, (*Ge)SiX₃; the bond: to *Ge (a back bond); the atom's end groups: X₃; the atom's bonds to the solid: 1; the earlier steps: 2 × X₂)", "what_changes": "the halogen X", "here": "F"}], "method": {"slab": "The slab was cut from the bulk crystal, with 7 atomic layers and an H-capped back. The lowest 2 layers and their H are held. For this record DFT relaxed all but the 32 held atoms of the slab's 84 (Ge₂₈Si₂₈H₁₆F₁₂), in a periodic cell of 11.07 by 11.07 Å at 90° (1.22 nm²) that is 25 Å high.", "dft": "Plane-wave PAW DFT, with a cutoff of 570 eV (around which the plane waves fade out), a 2×2 mesh of k-points shifted from Γ by 0.5 and 0.5 of a step, Gaussian smearing of 0.01 eV and a dipole correction. Each gas is one molecule in a box, at the same cutoff. Structures were converged on r²SCAN+rVV10's own forces, to 0.03 eV/Å unless a doubt says otherwise, by our optimiser, in which a learned potential only chooses the next point. Each energy is then a single point with a search for lower electronic states, magnetic ones included. The values in HSE06-D3(BJ), rev-vdW-DF2, RPBE and ωB97M-V are such single points on r²SCAN+rVV10's structures, and not those methods' own minima or saddles. RPBE has no dispersion term, so can put a state that dispersion binds, as it does a large adsorbed molecule, far too high.", "search": "Paths were searched with the potential PET-MAD (PET-MAD-S 1.6, learned from r²SCAN without spin), with D3(BJ) added. From 1 choice of reacting atoms it relaxed 80 poses with the bonds half made, tried to climb from 15 of them to saddles, and drove the bonds from 26 other starts, and found 0 paths. A path, or another reaction altogether, may exist. Beside those counts, a second search from 32 new starts, with another learned potential, offered DFT no further path. Paths that begin after some other reaction were refused. That was so for 4 of the first search's tries, so another reaction may come first. The lowest product was also sought by a second search, from new starts. In a further try DFT led the etchant to the bond along 1 open line, which PET-MAD had helped to choose. On a line, one of the etchant's atoms was held near points 0.2 Å apart while the rest relaxed roughly, and was then let go. Saddles were sought freely from the humps of any line that ended as asked. Of 1 start, none gave the step's new bonds with no other change, and 1 took the etchant to another atom or bond.", "zero_point_terms": "They are harmonic, from the vibrations of 11 atoms at and around the reacting bonds, with all the others held.", "warnings": "The optimiser's points go through the program's interface for dynamics, which can warn of a trajectory's energy whenever the search jumps to an unrelated structure. A real change of electronic state at a given structure shows against its single point, and is then listed as a doubt."}, "known_errors": ["Where 17 saddles from the same search were set against experiments, mostly for small molecules on silicon and metals, r²SCAN+rVV10's energy from the gas was off by 0.38 eV on average (70% of their mean size), and too low in 16. Against seven measured activation energies of eliminations from silanes, halodisilanes and germanes in the gas, r²SCAN+rVV10 with zero-point terms was off by 0.18 eV on average (8%), and missed our mark on the changes between like reactions (0.28 eV off, or about 100% of their mean size). On those molecules ωB97M-V (7%) and CCSD(T) (5%) met our marks. The highest step of one atom's removal didn't predict the measured activation energies of eight whole etches of Si and SiO₂, and missed our mark. Three of those, all by halogens or their atoms, had a stage for which no path to a stable product was found, and the other five were off by 0.8 eV on average (about 80%).", "In a random 44 steps with a whole barrier, a harder search from another seed moved that by a mean 0.04 eV (3%), and lowered no highest saddle by over 0.05 eV, but in two it found only a barrier 0.3 or 0.5 eV (5 or 48%) higher. Of eight with a partial or stray path, it lowered one by 1.05 eV (75% of those barriers' mean). Of 11 with no barrier, it gave a saddle in one. ", "Energies are electronic ones, extrapolated to no smearing, with no zero-point, thermal or entropy terms and no spin–orbit coupling. They hold for this slab and coverage, and the slab's size wasn't varied for this case.", "A surface that earlier steps prepared may not be in its lowest form. ", "The earlier steps leave the group in a pit, where its neighbours' new atoms can press on it, and its leaving relieves that strain. "], "doubts": ["In this step both of the molecule's halves form new bonds. A step in which one atom is taken and the rest escapes as a radical wasn't searched, and may be easier.", "The alloy is one random arrangement, with each layer half Ge and every dimer Si–Ge, whereas Ge gathers at a real face."], "reacting_bonds": {"mechanism_searched": "The reacting Si atom gains F, and the Ge atom from which it parts gains F.", "where_the_product's_search_began": "directly", "bonds_to_form": ["Si53–F85", "Ge46–F86"], "bonds_to_break": ["F85–F86", "Si53–Ge46"]}, "outcome": "No path for this step was found, so the barrier is unknown. The search ended thus: “The search with the potential found no path.” The product is the lowest that a separate search with the potential found, relaxed by DFT.", "values": [{"quantity": "barrier", "definition": "No path was found.", "eV": null}, {"quantity": "reaction energy", "definition": "The energy of the products apart less that of the reactants apart. It's negative where the step releases energy.", "eV": {"r²SCAN+rVV10": -6.85, "HSE06-D3(BJ)": -6.68, "rev-vdW-DF2": -6.65, "RPBE": -7.01, "ωB97M-V": -6.82}, "agreement": "The slab's 4 methods with dispersion agree on the sign, and span 0.20 eV, or 3% of r²SCAN+rVV10's value. RPBE, without dispersion, has the same sign as r²SCAN+rVV10.", "zero_point_term_to_add_eV": {"r²SCAN+rVV10": 0.05}}], "states": {"about": "All of these are r²SCAN+rVV10's, unless a key names another method. An atom's number is its place in the cell, and a bonded neighbour is any atom within about 1.3 times the sum of the covalent radii, which at a saddle can be a mere contact. Bader's charges are left out where their basins were doubtful, and on a slab with covalent bonds between like atoms, where their signs can mislead. Löwdin's are on another scale, and are too positive by the electrons that their orbitals miss, as their mean shows. A slab's gap and edges are those of the whole thin slab at its k-points, surface states and underside included, so they aren't the material's own. Those points omit Γ, so they can overstate even the slab's gap, and serve only to compare states. Where a molecule has no bound empty level, its LUMO is a state of its box. The dipole is the whole cell's, and is positive where its positive end is on top.", "in_order": [{"state": "the surface before the step", "is": "a minimum", "lengths_Å": {"Si53–Ge46": 2.36}, "bonded_neighbours_Å": {"Ge46": "Si53 2.36, Ge54 2.43, Ge33 2.44, Ge38 2.45", "Si53": "F83 1.56, F81 1.59, F77 1.59, Ge46 2.36"}, "loewdin_charges_e": {"Ge46": -0.1, "Si53": 1.74, "mean of all atoms": 0.04}, "gap_eV": {"r²SCAN+rVV10": 1.58, "HSE06-D3(BJ)": 2.01}, "band_edges_from_the_vacuum_eV": {"r²SCAN+rVV10": {"highest_filled": -7.2, "lowest_empty": -5.62}, "HSE06-D3(BJ)": {"highest_filled": -7.56, "lowest_empty": -5.55}}, "dipole_e_Å": -1.47}, {"state": "the arriving gas", "is": "a molecule of F₂", "lengths_Å": {"F85–F86": 1.4}, "bonded_neighbours_Å": {"F85": "F86 1.40", "F86": "F85 1.40"}, "loewdin_charges_e": {"F85": 0.02, "F86": 0.02, "mean of all atoms": 0.02}, "homo_lumo_gap_eV": {"r²SCAN+rVV10": 4.73, "HSE06-D3(BJ)": 7.19}}, {"state": "the surface after the step", "is": "a minimum", "lengths_Å": {"Ge46–F86": 1.78}, "bonded_neighbours_Å": {"Ge46": "F86 1.78, Ge38 2.41, Ge54 2.43, Ge33 2.49", "F86": "Ge46 1.78"}, "loewdin_charges_e": {"Ge46": 0.54, "F86": -0.47, "mean of all atoms": 0.04}, "gap_eV": {"r²SCAN+rVV10": 1.54, "HSE06-D3(BJ)": 1.98}, "band_edges_from_the_vacuum_eV": {"r²SCAN+rVV10": {"highest_filled": -7.22, "lowest_empty": -5.68}, "HSE06-D3(BJ)": {"highest_filled": -7.57, "lowest_empty": -5.59}}, "dipole_e_Å": -1.47}, {"state": "the leaving gas", "is": "a molecule of SiF₄", "lengths_Å": {"Si53–F85": 1.56}, "bonded_neighbours_Å": {"Si53": "F83 1.56, F85 1.56, F81 1.56, F77 1.56", "F85": "Si53 1.56"}, "loewdin_charges_e": {"Si53": 2.19, "F85": -0.47, "mean of all atoms": 0.06}, "homo_lumo_gap_eV": {"r²SCAN+rVV10": 10.51, "HSE06-D3(BJ)": 11.53}}]}, "structures": {"about": "Positions in Å of the reacting groups and the atoms that hold them, with the vacuum along +z. The minima and saddles are r²SCAN+rVV10's. The slab is periodic in its plane, so two bonded atoms may be printed a cell apart.", "the surface before the step": "Ge33 2.80 5.53 12.56; Ge38 -0.04 8.22 12.50; Ge46 1.44 6.96 13.99; Si53 1.12 5.58 15.88; Ge54 2.34 8.95 15.07; F77 0.81 4.05 15.56; F81 2.62 5.53 16.41; F83 0.22 6.08 17.06", "the surface after the step": "Ge33 2.65 5.45 12.66; Ge38 -0.01 8.42 12.32; Ge46 1.26 7.11 13.90; Ge54 2.26 8.94 15.15; F86 -0.24 6.77 14.81"}, "run_times": ["r²SCAN+rVV10 relaxation, with the learned potential PET-MAD choosing the steps, 17 runs (80 to 86 atoms): 41 to 188 s each on 16 vCPUs (AMD EPYC, Intel Xeon).", "r²SCAN+rVV10 single point, with a search for lower electronic states, 20 runs (80 to 86 atoms): 64 to 277 s each on 16 vCPUs (AMD EPYC, Intel Xeon).", "search for the lowest product with the learned potential PET-MAD and D3(BJ), 3 runs (82 to 86 atoms): 188 to 276 s each on 16 vCPUs (AMD EPYC, Intel Xeon).", "r²SCAN+rVV10 relaxation of a molecule in the DFT code, with the learned potential PET-MAD choosing the steps, 3 runs (2 to 5 atoms): 16 to 30 s each on 8 vCPUs (AMD EPYC).", "r²SCAN+rVV10 single point of a molecule in the DFT code, with a search for lower electronic states, 3 runs (2 to 5 atoms): 18 to 34 s each on 8 vCPUs (AMD EPYC).", "relaxations with the learned potential PET-MAD and D3(BJ) (84 atoms): 148 s on 8 vCPUs (Intel Xeon).", "search for the step's paths with the learned potential PET-MAD and D3(BJ), 2 runs (86 atoms): 3,461 to 3,912 s each on 16 vCPUs (AMD EPYC).", "starts for a second search with the learned potential PET-MAD and D3(BJ), 2 runs (86 atoms): 377 to 416 s each on 8 vCPUs (AMD EPYC).", "searches for saddles and their ends with a learned potential, and not DFT, 2 runs (86 atoms): 115 to 143 s each on one shared H100.", "first guesses at the step's saddles with the learned potential PET-MAD and D3(BJ) (86 atoms): 392 s on 16 vCPUs (AMD EPYC).", "relaxations with a learned potential, and not DFT (81 atoms): 13 s on one shared H100.", "checks of the proposed structures with the learned potential PET-MAD and D3(BJ) (86 atoms): 37 s on 8 vCPUs (AMD EPYC).", "rev-vdW-DF2 single point of a molecule in the DFT code, with a search for lower electronic states, 2 runs (2 to 5 atoms): 8 to 17 s each on 8 vCPUs (AMD EPYC).", "RPBE single point of a molecule in the DFT code, with a search for lower electronic states, 2 runs (2 to 5 atoms): 5 to 10 s each on 8 vCPUs (AMD EPYC).", "HSE06-D3(BJ) single point of a molecule in the DFT code, with a search for lower electronic states, 2 runs (2 to 5 atoms): 14 to 16 s each on 8 vCPUs (AMD EPYC).", "ωB97M-V single point of a molecule in the DFT code, with a search for lower electronic states, 2 runs (2 to 5 atoms): 33 to 40 s each on 8 vCPUs (AMD EPYC).", "rev-vdW-DF2 single point, with a search for lower electronic states, 3 runs (81 to 84 atoms): 65 to 101 s each on 16 vCPUs (AMD EPYC).", "RPBE single point, with a search for lower electronic states, 3 runs (81 to 84 atoms): 77 to 82 s each on 16 vCPUs (AMD EPYC).", "HSE06-D3(BJ) single point, with a search for lower electronic states, 2 runs (84 atoms): 19 s each on one H200.", "ωB97M-V single point, with a search for lower electronic states, 2 runs (81 to 84 atoms): 58 to 59 s each on one H100.", "HSE06-D3(BJ) single point, with a search for lower electronic states (81 atoms): 19 s on one H100.", "r²SCAN+rVV10 force constants by finite differences in the DFT code, 6 runs (81 to 86 atoms): 1,101 to 2,122 s each on 16 vCPUs (AMD EPYC 9755, Intel Xeon 6975P-C).", "r²SCAN+rVV10 force constants by finite differences in the DFT code, 2 runs (2 to 5 atoms): 20 to 86 s each on 8 vCPUs (AMD EPYC).", "r²SCAN+rVV10 search for saddles and their ends in the DFT code, with the learned potential PET-MAD choosing the steps (86 atoms): 2,331 s on 16 vCPUs (AMD EPYC).", "rev-vdW-DF2 single points on 3 structures in the DFT code, with a search for lower electronic states (86 atoms): 367 s on 16 vCPUs (AMD EPYC).", "RPBE single points on 3 structures in the DFT code, with a search for lower electronic states (86 atoms): 341 s on 16 vCPUs (AMD EPYC).", "HSE06-D3(BJ) single points on 3 structures in the DFT code, with a search for lower electronic states (86 atoms): 65 s on one H100.", "single points of a molecule or a capped cluster in HSE06-D3(BJ), ωB97M-V, r²SCAN+rVV10, in a triple-zeta basis, in the DFT code, 4 runs (29 to 31 atoms): 45 to 61 s each on 16 vCPUs (AMD EPYC).", "single points of a molecule or a capped cluster in HSE06-D3(BJ), ωB97M-V, r²SCAN+rVV10, in a triple-zeta basis, in the DFT code (2 atoms): 4 s on 8 vCPUs (AMD EPYC).", "search for open lines to the bond with the learned potential PET-MAD and D3(BJ) (86 atoms): 734 s on 16 vCPUs (AMD EPYC).", "r²SCAN+rVV10 search for a direct attack in the DFT code, with the learned potential PET-MAD choosing the steps (86 atoms): 1,143 s on 16 vCPUs (Intel Xeon)."]}